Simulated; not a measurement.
{"formula": "CsAlMo2O8", "space_group": "P-3m1", "property": "large polarons", "method": {"name": "r²SCAN, by Fröhlich's model and Feynman's solution of it, from the band masses, the Born charges and the vibrations at Γ", "program": "dft", "known_error": "In our tests on six simple semiconductors and halides, the electrons' coupling lay within 20% of the value that follows from measurements in five (listed by Devreese, arXiv:cond-mat/0004497) and was half of it in CuCl (whose measured phonon we took from memory), and holes, edges of d or f bands and compounds of Pb, Bi or Po weren't tested."}, "notes": ["Masses are in electron masses, at the polar phonons' energy from each band edge, and α is the Fröhlich coupling. The model leaves out short-range forces, which can trap a carrier whatever its α.", "The remaining notes are on the crystal's structure and ground state.", "In a wide-gap oxide of Ti, V, Nb, Ta, Mo or W, the gap in r²SCAN is typically 0 to 15% below the measured edge of absorption, by our tests."], "caution": "Some of these results are doubtful; see the notes after them.", "structure": {"cell": {"a": 5.579, "c": 8.07}, "sites": [["Cs", "1a", 0, 0, 0], ["Al", "1b", 0, 0, 0.5], ["Mo", "2d", "1/3", "2/3", 0.2957], ["O", "2d", "1/3", "2/3", 0.0821], ["O", "6i", 0.1584, 0.8416, 0.3629]], "relaxed_in": "r²SCAN", "starting_structure": "a measured one from the Crystallography Open Database"}, "values": {"electron_frohlich_coupling": null, "electron_polaron_binding_meV": null, "electron_polaron_mass_m_e": null, "hole_frohlich_coupling": null, "hole_polaron_binding_meV": null, "hole_polaron_mass_m_e": null, "mean_longitudinal_polar_phonon_meV": null}, "ground_state": {"method": "r²SCAN", "program": "dft", "energy_above_hull_meV_per_atom": 0, "magnetic_order": "none"}, "notes_on_the_results": {"notes": ["A vibration at Γ is imaginary, at 37i cm⁻¹, so the crystal would distort. That vibration's kinetic energy is 100% O.", "ε∞ is 2.81. What follows is for the undistorted crystal, and leaves out any vibration that stays imaginary with the long wave's own field. By the others, 1/ε∞ − 1/ε₀, as a mean over directions, is 0.191. The longitudinal polar modes that screen most lie between 10 and 122 meV. One mean stands for them only roughly. Of all this, only ε∞ counts as a value.", "Electrons, at Γ: the conductivity mass is 3.8, and α uses ⟨√m⟩² = 3.6, over 2 bands. Summed over the polar modes, α is 6.40, and with a mean phonon of 54 meV the length √(ħ/2mω) is 4.4 Å. The polaron is bound by 389 meV, and its mass is 46. The bands' mixing, which is left out, would make the polaron heavier. By direction and band, the masses run from about 2.0 to 9.3 or more, so one mass stands for them only roughly. The polaron's binding and mass are unsure, since so strongly coupled a carrier may well trap itself and hop, which a large polaron's model doesn't describe. None of these numbers for the electrons counts as a value, since the crystal would distort.", "Holes, at Γ: the conductivity mass is 3.1, and α uses ⟨√m⟩² = 3.8. Summed over the polar modes, α is 6.62, and with a mean phonon of 52 meV the length √(ħ/2mω) is 4.4 Å. The polaron is bound by 390 meV, and its mass is 190. With the band's anisotropy, the coupling is taken to add to the polaron's mass as α = 8.95 would in a round band. By direction and band, the masses run from about 2.0 to 25 or more, so one mass stands for them only roughly. The polaron's binding and mass are unsure, since so strongly coupled a carrier may well trap itself and hop, which a large polaron's model doesn't describe. Another valley at M, 0.11 eV further from the gap, is left out. None of these numbers for the holes counts as a value, since the crystal would distort."]}, "run_times": {"this_property": ["r²SCAN DFPT Γ-point phonons, permittivity and Born charges with their ground state (12 atoms, 48 k-points, further k-points of its own for the field's response): 22 s on 16 vCPUs (AMD EPYC).", "r²SCAN single point with band energies, 4 runs (12 atoms, 48 k-points): from 6 s (bands at 6 k-points) to 14 s (bands at 56 k-points) on 4 vCPUs (AMD EPYC), summing to 33 s.", "Together these used 8.1 vCPU-minutes."]}}